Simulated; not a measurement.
{"material": "amorphous Dy₀.₉Ta₀.₁O₀.₉₇N₀.₄₂ on GaN", "family": "amorphous insulators on GaN and silicon carbide", "design": {"channel": "GaN", "host": "Dy", "guest": "Ta", "share": 0.1, "nitrogen": 0.3}, "what": "band alignment of amorphous Dy₀.₉Ta₀.₁O₀.₉₇N₀.₄₂ on GaN(0001)", "method": "The line-up is the mean of 10 stacks in r²SCAN, and the insulator's edges are the median of 6 vibrating cells in dielectric-dependent PBE0. All were quenched with the learned potential PET-MAD. The channel's edges are HSE06's, with spin–orbit coupling. The code is our DFT code, but for the channel's lattice and spin–orbit shift and the permittivity, which are VASP's. The interfaces are abrupt, with no interlayer. A stack has a gap if r²SCAN gives it over 0.3 eV at its one k-point. The others are averaged in, and the barriers are unsound if they are the majority. The optical permittivity is from r²SCAN in VASP.", "check_against_measurements": {"summary": "Barriers for holes were compared with 18 photoemission values from three groups, mostly of simple oxides on GaN. A change of insulator within one group's values was 0.63 eV off, against 1.03 eV for predicting no change, but among the metal oxides alone it was hardly better than predicting no change. Barriers for electrons failed the same check (1.6 eV off, no better than no change), and oxynitrides, the interface's own dipole and the other properties are unchecked.", "properties": {"barrier for holes": {"bar": "missed, with an error in a change of 0.63 eV, where 0.5 was allowed and predicting no change gives 1.03", "least_change_taken_as_resolved": "0.65 eV"}}, "failed": {"barrier for electrons": "an error in a change of 1.63 eV, against a bar of 0.50 and 1.60 for predicting no change"}}, "known_limit": "Against 12 measured cases on GaN and SiC, ten of this method's conduction edges were within about 0.8 eV, as often high as low. MgO's was about 3 eV too low, and that of an oxide of Al and Ti 1.5 eV too high. So a change in the barrier for electrons between insulators was no better than predicting none. Where our DFT code holds a lanthanide's 4f shell in the core, it uses pslibrary's PAW files with an added f projector. That projector was set by agreement with VASP, so a repeat in VASP isn't wholly independent.", "caveats": ["The learned potential treated Dy as Y. DFT has Dy with its 4f shell in the core, so the edges leave out any 4f levels.", "By our own rule, a cell is partly crystallised if its cations' strongest Bragg peak is over half a perfect crystal's. Glassy ones have 0.15 to 0.4 of it, and some lie between.", "The hybrid's gaps of these glasses can miss those of real films by about 2 eV either way. Silica's is 9.9 eV against a measured 8.9 (Afanas'ev and Stesmans, 2000), and MgO's barriers on GaN are 2.3 eV for holes and 0.1 for electrons, against a measured 1.2 and 2.8 (Supardan and colleagues, 2019)."], "percent_of_stacks_with_a_gap": 100.0, "channel_gap_ev": 3.154, "values": {"electron_barrier_ev": 1.186, "hole_barrier_ev": -0.435, "insulator_gap_ev": 3.905, "density_g_cm3": 8.287, "optical_permittivity": 4.581}, "standard_errors_of_sampling": {"electron_barrier_ev": 0.205, "hole_barrier_ev": 0.197, "insulator_gap_ev": 0.086, "density_g_cm3": 0.105, "optical_permittivity": 0.062}, "partly_crystallised_but_counted_with_the_rest": {"stacks": "2 of 10", "cells_of_the_glass": "1 of 6"}, "definitions": "The barrier for holes is the channel's valence edge less the insulator's, and that for electrons is the insulator's conduction edge less the channel's. By our own rule, the glass's valence edge passes over one filled level for every 20 anions, which in oxides usually puts it 0.2 to 0.7 eV under the highest, and with nitrogen can put it further. Its conduction edge passes over up to as many empty levels that are spread over fewer than ten atoms.", "run_times": ["r²SCAN and HSE06 on the channel's crystal in our DFT code (4 atoms): 11 s on 16 vCPUs (Intel Xeon).", "melt, quench and vibrations of the glass with PET-MAD, 6 runs (98 atoms): 1,580 to 2,292 s each on 4 vCPUs (AMD EPYC).", "r²SCAN relaxation of the glass in our DFT code, 6 runs (98 atoms): 202 to 659 s each on 16 vCPUs (AMD EPYC, Intel Xeon).", "levels of the glass in our DFT code, once with HSE06 and twice with dielectric-dependent PBE0, 6 runs (98 atoms): 335 to 746 s each on 16 vCPUs (AMD EPYC, Intel Xeon).", "melt and quench of the insulator on the channel with PET-MAD, 10 runs (283 atoms): 900 to 1,745 s each on 16 vCPUs (AMD EPYC, Intel Xeon).", "r²SCAN relaxation of the stack in our DFT code, 10 runs (373 atoms): 430 to 2,087 s each on 16 vCPUs (AMD EPYC, Intel Xeon)."]}